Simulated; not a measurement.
{"formula": "Sr2Cu(PO4)2", "space_group": "C2/m", "property": "orbital make-up of the electronic states", "method": {"name": "r²SCAN+U (U = 3 eV on Cu), with Löwdin's projections of the states", "program": "our DFT code", "known_error": "In our tests on eleven compounds of Cr to Ni, VASP's U, which acts on other orbitals than our DFT code's, gave the d states 1 to 9 points more of the valence edge, in one made the lowest empty state another band's, and moved the d states' centre up by up to 0.4 eV and the anion's p down by up to 0.6 in the five where those were compared, while another choice of orbitals often changes a share by 10 to 60% of itself."}, "notes": ["Our DFT code projects the states on free atoms' orbitals, made orthogonal by Löwdin's method, and our own script averages over energy, so counts and shares are approximate.", "A shell's centre is the mean energy of the middle 80% of its filled states, over all its element's atoms, and its marks are the means around their 10% and 90% points. Its count includes its share of the bonds, so a formally empty shell has one too.", "What a shell has below the lowest energy that is counted, as in the 2s bands of N, O and F, is left out, so its count can be short.", "Energies are from the valence-band top, and states are counted down to −12 eV. A shell may have gaps between its marks, so its centre is a mean and needn't be a level. Weight in a distant band can pull a mark far out, and the centre too.", "The U lowers the filled states of the shell that it acts on and raises the empty ones, so these figures depend on its size.", "The shares of the highest filled and the lowest empty state are means over any states that are degenerate with them. Those within 0.3 eV can differ, since a flatter band nearby can outweigh that state.", "The rest of the states lies in shells that aren't named, such as most elements' outer s, or in no orbital, as between the atoms. Most metals' empty p shells aren't projected on, so their neighbours' counts and shares take in part of that weight.", "The empty d shell of Sr is projected on for the shares, and not for the counts.", "The d shell of Sr is wide enough to take in part of the neighbours' states, so its weight in the filled states can be too high.", "The remaining notes are on the crystal's structure and ground state.", "In our tests on ten oxides and oxychlorides of divalent Cu, the gap in r²SCAN with a U missed measured ones by 0.4 eV on average, and was from 1.0 too narrow to 0.4 too wide.", "r²SCAN+U can choose the wrong magnetic order, or give one to a crystal that really has none."], "caution": "The crystal's structure or ground state is in some doubt; see the notes after the results.", "values": {"filled_shells": {"Cu 3d": {"electrons_per_atom": 9.2, "centre_eV": -3.33, "lower_mark_eV": -5.5, "upper_mark_eV": -1.7}, "P 3p": {"electrons_per_atom": 1.0, "centre_eV": -4.85, "lower_mark_eV": -6.0, "upper_mark_eV": -2.8}, "O 2p": {"electrons_per_atom": 5.1, "centre_eV": -2.66, "lower_mark_eV": -6.0, "upper_mark_eV": -0.6}}, "shares_within_0.3_eV_of_the_valence_band_top_percent": {"O 2p": 82, "Cu 3d": 14, "Sr 4d": 1, "the rest": 3}, "shares_within_0.3_eV_of_the_conduction_band_bottom_percent": {"Cu 3d": 66, "O 2p": 27, "P 3p": 1, "Sr 4d": 1, "the rest": 6}, "shares_of_the_highest_filled_state_percent": {"O 2p": 83, "Cu 3d": 14, "Sr 4d": 1, "the rest": 2}, "shares_of_the_lowest_empty_state_percent": {"Cu 3d": 68, "O 2p": 24, "P 3p": 1, "Sr 4d": 1, "the rest": 6}}, "structure": {"cell": {"a": 11.537, "b": 5.084, "c": 6.573, "beta": 106.52}, "sites": [["Sr", "4i", 0.3285, 0, 0.2838], ["Cu", "2a", 0, 0, 0], ["P", "4i", 0.3575, 0, 0.7913], ["O", "4i", 0.2289, 0, 0.6395], ["O", "4i", 0.4511, 0, 0.6698], ["O", "8j", 0.1303, 0.255, 0.0609]], "relaxed_in": "r²SCAN+U (U = 3 eV on Cu)", "starting_structure": "a calculated one from the Open Quantum Materials Database"}, "ground_state": {"method": "r²SCAN+U", "program": "our DFT code", "energy_above_hull_meV_per_atom": 0, "magnetic_order": "antiferromagnetic"}, "notes_on_the_results": {"notes": ["The remaining notes are on the crystal's structure and ground state.", "The crystal's relaxation began in space group P-1 with 13 atoms in the primitive cell, and ended within 0.03 Å of the higher symmetry of space group C2/m.", "The electrons with a U may settle in several states, and this is the lowest that a search found in this cell."]}, "run_times": {"this_property": ["Our DFT code, r²SCAN+U single point with density of states, 2 runs (26 atoms, 60 k-points, 540-point k-mesh for the density of states, spin-polarised): 2.8 to 4.7 min each on 16 vCPUs (AMD EPYC).", "Of these, the runs added for the analysis of the shells (methods run: r²SCAN+U) used 75 vCPU-minutes.", "Of these, the runs added for the analysis of the band edges (methods run: r²SCAN+U) used 44 vCPU-minutes.", "A calculation may also rest on runs that weren't added for it."]}}